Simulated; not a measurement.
{"formula": "ZnScCrS4", "space_group": "Imma", "property": "altermagnetism and spin splitting", "method": {"name": "r²SCAN", "program": "dft", "known_error": "Its classing of a given order agreed with a second analysis for all 137 antiferromagnets in our tests, so it is as sure as the calculated order and structure."}, "notes": ["In the calculated order, spins are parallel out to 3.63 Å, and opposed in all of the Cr–Cr pairs at 6.27 Å and in 4/5 at 7.25 Å. The real crystal's pattern can be another.", "The remaining notes are on the crystal's structure and ground state.", "r²SCAN can choose the wrong magnetic order, or give one to a crystal that really has none."], "caution": "The crystal's structure or ground state is in some doubt; see the notes after the results.", "values": {"is_altermagnet": false, "largest_spin_moment_within_a_sphere_μB": 2.76, "best_other_order_less_best_altermagnet_meV_per_magnetic_atom": -25}, "structure": {"cell": {"a": 7.238, "b": 7.263, "c": 10.244}, "sites": [["Zn", "4e", 0, 0.25, 0.6281], ["Sc", "4c", 0.25, 0.25, 0.25], ["Cr", "4a", 0, 0, 0], ["S", "8h", 0, 0.0058, 0.237], ["S", "8i", 0.2279, 0.25, 0.9999]], "relaxed_in": "r²SCAN", "starting_structure": "a calculated one from the Alexandria database"}, "ground_state": {"method": "r²SCAN", "program": "dft", "energy_above_hull_meV_per_atom": 30, "magnetic_order": "antiferromagnetic"}, "notes_on_the_results": {"notes": ["It isn't an altermagnet, since a translation takes one spin's atoms to the other's, which makes the two spins' bands the same at every k-point. Of the orders that were searched, the best altermagnet lies 25 meV per Cr higher. That compares the best order of each sort on the structure and k-points of the search's rougher runs, and so leaves out what each gains by relaxing.", "The remaining notes are on the crystal's structure and ground state.", "Without a U, the gap in r²SCAN of a compound with moments on an open d shell can be several times too narrow."]}}